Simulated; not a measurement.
{"film": "RuAl", "face": "RuAl(100)", "precursor": "Ru(acac)2(CO)2", "co_reactants": ["Al(CH3)3", "H2"], "abbreviations": {"Hacac": "acetylacetone (enol), C5H8O2", "acac": "acetylacetonate, C5H7O2"}, "about": "A calculated cycle of thermal atomic layer deposition (ALD), in growth on one face of the film itself, so it says nothing of nucleation on another material. Its values are calculated, and use a measurement only where they say so. The precursor and the process may never have been tried, and volatility wasn't calculated. * marks an adsorbed species, (g) a gas and (s) a solid. Formulas show which atoms are joined, and no multiple bonds.", "caveat": "In rev-vdW-DF2's tests of this slab with Cl, CO and an adatom, a finer k-mesh than the energies' moved an energy of adsorption by up to 0.02 eV (0.9%), a wider cell (where the site was the same) by 0.02 eV (0.9%), and more held layers by 0.02 eV (1.2%), where the percentages are of those energies' mean size.", "series": ["Thermal ALD on RuAl(100) with Al(CH3)3 and then H2, in which the metal's precursor changes", "Thermal ALD on RuAl(100) from Ru(acac)2(CO)2, in which the co-reactant changes", "Thermal ALD from Ru(acac)2(CO)2 and Al(CH3)3 and then H2, in which the film or its face changes"], "conditions": "Ru(acac)2(CO)2 at 10 Pa for 2 s, then Al(CH3)3 at 100 Pa for 10 s, then H2 at 100 Pa for 10 s, each followed by 5 s in vacuum. Single Al(CH3)3 units are in equilibrium with larger molecules, which are taken to land as such units with no barrier.", "method": {"slab": "The slab was cut from the crystal at rev-vdW-DF2's lattice (a = 2.993 Å), and is 8.8 Å thick, with its lowest 57% of atoms held and Al outermost. In rev-vdW-DF2 it had the lowest surface energy of 8 endings of 5 low-index faces that aren't polar, each in its smallest cell, at chemical potentials midway between those of the film's equilibria with its two neighbouring solids.", "dft": "Plane-wave PAW DFT in our DFT code. Each adsorbed fragment and each step was calculated alone on a slab about 11 to 14 Å wide. Learned potentials proposed poses and paths, and rev-vdW-DF2 gave the structures and the adsorbates' harmonic vibrations. r²SCAN+rVV10, optB88-vdW and RPBE are single points on those. optB88-vdW is close kin to rev-vdW-DF2, so their agreement shows little. RPBE has no dispersion, and can leave a molecule unbound on those structures, which acts as a false barrier to its landing, so its kinetics means little for bulky precursors.", "network": "The steps were listed by rule: the loss of each ligand, the scissions of small fragments, chosen transfers of H and of ligands, and the ways to volatile products. A step outside that list may be faster. A metal complex or silane that any of our cycles doses is taken only in the pose in which it lands, even where a step makes it on the face. Some have a form that is lower by 0.2 to about 2 eV, so such a step can be far too slow. A larger ligand breaks down only by the one or two routes that a rough search with the learned potential PET-MAD found easiest, and takes H in one order. That choice matters: for one Ru precursor, adding other cycles' carbon fragments cut the growth 7 to 600 times, and the precursor's own deposition thousands of times. The co-reactant by itself runs on all this cycle's steps, which depend on the precursor's ligands, so its own deposit, and whether growth counts as self-limited, can differ greatly between cycles on one face.", "rates": "Harmonic transition-state theory, on the adsorbates' own modes less a saddle's lowest, with those under 50 cm⁻¹ raised to that, and ideal gases with their full entropy. There's no tunnelling, and equivalent paths count once. Diffusion and a molecule's landing in its adsorbed state are assumed to have no barrier. An atom joins or leaves a solid, with no barrier, as a bare adatom. On a flat face a lone one usually lies well above the solid, so the last ligand may leave more easily at a real step or island. A metal atom can also do so with one of the face's O, as at a kink, and in a further run with one halogen. Either can give etching, which may or may not be real. Where DFT's layers of a compound film's own elements, or of Al or Zn, gather into islands, atoms also pass straight between those and the solids, which can speed etching as well as growth, though a step's values are a lone adatom's. Other atoms first have to leave theirs.", "simulation": "Our own mean-field rate equations, with 15 sites a nm² and nothing fitted to measurements, ran from the clean face for up to 100 cycles. Residues can go on building up for thousands, so even a growth that isn't marked as still changing may later fall, or stop. By-products never return, one with a metal, Si or B but no C or H leaves no faster than its vapour pressure in that functional allows (where it isn't also a reactant, and the calculated solids and 100 Pa of O2 can make it up; RPBE's is often many powers of ten above the others', and can give false etching), and the face keeps its structure. In a cycle, residues stay on top and block the face, and a solid that their chemical potentials favour is only noted. The precursor was also run by itself, on the steps that all its cycles on this face share, and once more with its metal's carbides, nitrides, oxides and phosphides free to grow and one atomic layer of the film within reach. Any carbon of its own can also become graphite, with no barrier, in a third such run, and in no other. In those three its own O, and its N except on a nitride, are crowded as its other fragments are. No other solid has a surface of its own, so the model can miss the growth of an oxide that ends a real window. The cycles ended sooner only where they repeated exactly, or were very slow to integrate. Any others are marked as still changing if their deposit varied by over 5% plus 0.005 atoms a nm² in the last 30, unless they swing. A swing's mean can depend on the time steps. The metal and each calculated compound of the film's two elements can grow, with no barrier to nucleation or to mixing, though a bare metal atom reaches a compound only through its pure solid, and one atomic layer of the earlier film can react in each cycle, or in the whole of a reactant's run by itself. Many windows rest on that depth. Bare foreign adatoms that are under 1e-20 a site name no solid, unless the face also holds islands of them, or bare carbon chains.", "crowding": "A fragment's binding weakens as in DFT's layers of it, or of one with the same two or more atoms other than H, and steeply beyond the densest, which a small cell can make too sharp for a large ligand. Any other, and NH3, is raised by the layer's spreading pressure times its van der Waals footprint, and if it's volatile by at most its binding. Any attraction in DFT's layers is left out, unless single atoms gather into islands. A gas with a calculated vapour pressure counts as volatile above 1e-4 Pa, a sharp switch that can itself start or stop the growth. Only this cycle's own layers lend their curves, so another cycle on this face may crowd the same fragment differently. A molecule that may lie on top of the layer takes almost no room, so one that evaporates slowly can pile up past a layer. A metal complex's saddle is raised as its reactants are, and any other by the mean of its two sides. There are no hydrogen bonds between unlike species, so NH3 and H2O are hindered too much. In 5678 of our rev-vdW-DF2 calculations of a fragment or a saddle in a layer of another, made after this rule was chosen, the mean rise was 0.52 eV, and 0.80 eV by this rule, whose mean error was 0.50 eV (77% of the rises' mean size). 40% of those layers were of O, CO, Cl or F, and 75% on pure metals. A full layer can jam, since a step's products need their whole size in it, which can give a false lack of growth. Growth can be very sensitive to those sizes: making one residue 7% smaller cut one cycle's a hundredfold, and giving fragments that differ only in H their own sizes, in place of one, moved some onsets by over 200 K, in several functionals alike. The model also assumes that H crowds only H, that bare metal atoms crowd only each other, that a co-reactant's own O, N, halogen, Si, B, Al or Zn species crowd only each other (but for O beside a halide or oxide precursor), and that all the rest crowd each other. In DFT's layers those groups do crowd each other. The assumption stands in for a real layer's defects and for reactions on top of it, so the groups' amounts can add up to more than a real face holds. One further run has a single group. Where a layer was calculated in two cells, and its lone fragment binds more strongly in the wider one than in the narrower, that gain is left out, as is any smaller repulsion."}, "checks_against_measurements": ["This model missed our pass mark against published processes (70% of each outcome right, and temperatures within 50 K, better than guessing their median and 75% in order). So did an earlier version, whose cases guided its changes. It ran at its own doses, on flat faces, and is fitted to no case, but wasn't built blind to any. Growth counted, self-limited or not, at any temperature that the paper tried, unless one foreign solid stayed favoured. The figures are rev-vdW-DF2's. Its new cases are too few for a pass. Of 6 processes that grew the metal, it grew it in 3, but all of those are just old cases with one more dose. In 6 that grew an oxide or a nitride, it grew no metal, but nothing else either. For 7 precursors, its temperatures of decomposition were a mean 219 K from the published ones (42% of the absolute temperature; +162 K with its sign), or 120 K (23%; +40 K) if their carbon can become graphite, against 85 K for guessing their median. Many of the published ones are only upper bounds, and one is disputed. On the old cases, which are no test of the changes, it grew the metal in 19 of the 24 that did (RPBE in 4, and rev-vdW-DF2 in 2 if every adsorbate crowds every other), and wrongly in 3 of the 11 that didn't. It was off by 78 K (16%; +58 K) in 18 lowest reported temperatures of growth, against 47 K for guessing, and by 267 K (50%; +255 K) in 8 of decomposition, or 126 K (24%; +37 K) with graphite, against 86 K. Temperatures outside 50 to 650 °C count as those ends, and without graphite 9 of the 15 precursors didn't decompose below 650 °C. Most of the processes that grew the metal burn the ligands of Ru, Rh or Ir, and none confirms the model's growth from a chloride, or of a silicide or an aluminide.", "Against the tabulated enthalpies of 26 whole reactions of 12 precursors (halides, carbonyls and RuO₄), for each molecule of precursor, the mean absolute error was 1.57 eV (47% of the mean size) in rev-vdW-DF2, 1.59 (47%) in r²SCAN+rVV10, 1.94 (57%) in optB88-vdW and 1.76 (52%) in RPBE. Every one was too far uphill in every method, so the methods' spread doesn't show this error. VASP repeated three of them in all but RPBE, and was a further 0.05 to 0.36 eV uphill (2% to 13% of the error). In rev-vdW-DF2, 93 differences between them of over 0.3 eV (5.1 on average) were 15% off, and 95% had the right sign. So rev-vdW-DF2 missed our pass mark (0.5 eV and 15%). For 3 that burn two precursors' ligands, the mean absolute error was 5.53 eV (8.9% of the mean size) in rev-vdW-DF2, 4.46 (7.1%) in r²SCAN+rVV10, 5.67 (9.1%) in optB88-vdW and 4.88 (7.8%) in RPBE. So rev-vdW-DF2 missed our pass mark (the same).", "Against 15 barriers of small molecules on Ru, Rh, Ir and NiAl, derived from measurements (three are those of functionals that match molecular beams, one of them RPBE), the mean absolute error was 0.41 eV (46% of the mean size) in rev-vdW-DF2, 0.50 (55%) in r²SCAN+rVV10, 0.35 (39%) in optB88-vdW and 0.16 (18%) in RPBE. On average rev-vdW-DF2 put the 7 from the gas 0.56 eV (77%) too low, the 5 splittings on the surface 0.29 eV (31%) too low and the 3 recombinations 0.28 eV (22%) too high. In rev-vdW-DF2, 29 differences between them of over 0.2 eV (0.87 on average) were 58% off, and 86% had the right sign. So rev-vdW-DF2 missed our pass mark (0.2 eV and 25%, with differences under 50% off and 85% right in sign). RPBE met it. Trends between faces are barely tested. No measured case had a halogen, a precursor or a large ligand, or was on Mo or a silicide.", "Against 9 binding energies of H, O and small molecules on Ru, Rh and Ir, derived from measurements, the mean absolute error was 0.33 eV (29% of the mean size) in rev-vdW-DF2, 0.49 (43%) in r²SCAN+rVV10, 0.33 (29%) in optB88-vdW and 0.29 (25%) in RPBE. In rev-vdW-DF2, all of them were too strong. RPBE's error is mostly that of NH₃ and two alkanes, which it binds too weakly or not at all. In rev-vdW-DF2, 7 differences between them of over 0.2 eV (0.61 on average) were 25% off, and 100% had the right sign. So rev-vdW-DF2 missed our pass mark (0.2 eV and 25%, with differences under 50% off and 85% right in sign). Trends between faces are barely tested. No measured case had a halogen, a precursor or a large ligand, or was on Mo or a compound."], "this_network": {"fragments": 84, "steps": {"with a saddle": 118, "with no saddle on their lowest proposed path": 5, "with an estimated top": 2}, "layers": 14}, "how_steps_are_given": "Each functional's list is the reaction energy and the barrier (electronic, in eV), and log10 of the rate constant per second at 200, 300 and 400 °C. All are for the bare face, and count from reactants that lie apart, so crowding changes them. A rate is the constant times each reactant's coverage, and a landing's is for one site at its dose's pressure. The bonds and the prefactor are rev-vdW-DF2's, and the prefactor goes with the electronic barrier at 300 °C. The lists of fastest steps rank only scissions, chosen transfers and desorption, and not additions or most other reverse steps, which may be faster.", "cycle": {"simulation": "rev-vdW-DF2's at 400 °C", "outcome": "the cycles deposit an excess of the co-reactant's metal, with solid Al2O3 favoured; the co-reactant by itself, from the clean face, goes on depositing its own metal", "route": "A closed route for one unit of film, which doesn't run at any useful rate. It's pieced together from the commonest steps in any of that simulation's cycles, with a preference for taking up a co-reactant and for ordinary by-products. On balance this route takes up no H2.", "net": {"reaction": "Ru(acac)2(CO)2(g) + Al(CH3)3(g) → RuAl(s) + 1/2 CH3CHCHC(CH3)O(g) + 3 CH3CCH(g) + 3/2 HCHO(g) + 2 CO(g) + 2 H2O(g)", "electronic energy, and free energy at 200, 300 and 400 °C with each gas at 1 bar, in eV": {"rev-vdW-DF2": [8.53, 2.92, 1.86, 0.81], "r²SCAN+rVV10": [9.25, 3.63, 2.57, 1.52], "optB88-vdW": [8.72, 3.1, 2.04, 0.99], "RPBE": [7.04, 1.43, 0.37, -0.68]}, "agreement": "The functionals agree on the sign at 300 °C, where they differ by up to 2.20 eV, or 129% of its mean size.", "by_other_methods": {"about": "Enthalpy at 298 K, partly from measurement. The gases and the solid's free atoms are in each method, in Gaussians, with rev-vdW-DF2's vibrations. The atoms condense by their elements' measured enthalpies of sublimation (CRC Handbook, 2000), and a compound forms from its elements in rev-vdW-DF2. It has no spin–orbit coupling, whose lowering of a heavy atom would put deposition further downhill. No rate or simulation uses it. Against the tabulated enthalpies of 12 reductions of gaseous halides and oxides by H₂, the mean absolute error was 0.46 eV (20% of the mean size) in ωB97M-V, 0.55 (23%) in ωB97M(2) and 0.35 (15%) in CCSD(T). So ωB97M-V missed our pass mark (0.5 eV and 15%). On the 26 reactions by which the slabs' methods were checked, the mean absolute error was 0.72 eV (21% of the mean size) in ωB97M-V, 0.85 (25%) in ωB97M(2) and 0.32 (9.4%) in CCSD(T). On the 3 that burn ligands, the mean absolute error was 1.68 eV (2.7% of the mean size) in ωB97M-V, 1.68 (2.7%) in ωB97M(2) and 0.32 (2.1%) in CCSD(T) (on the 1 that gave a value). No scored case had Rh or Ir.", "enthalpy_at_25_°C_eV": {"CCSD(T)": 6.59, "ωB97M-V": 6.75, "ωB97M(2)": 7.29}}}, "doses": [{"dose": "Ru(acac)2(CO)2", "sum": "1/5 RuAl6(s) + Ru(acac)2(CO)2(g) → 6/5 RuAl(s) + 1/2 CH3CHCHC(CH3)O(g) + 3/2 CH3CCH(g) + 2 CO(g) + 2 H2(g) + 3/2 C2* + 7/2 O*", "steps": [{"step": "Ru(acac)2(CO)2(g) → Ru(acac)2(CO)2*", "rev-vdW-DF2": [-4.51, 0.0, 3.6, 3.6, 3.6], "r²SCAN+rVV10": [-4.46, 0.0, 3.6, 3.6, 3.6], "optB88-vdW": [-4.86, 0.0, 3.6, 3.6, 3.6], "RPBE": [-2.2, 0.0, 3.6, 3.6, 3.6]}, {"step": "Ru(acac)2(CO)2* → Ru(acac)(CO)2* + acac*", "note": "In DFT further bonds parted beyond its top.", "rev-vdW-DF2": [-1.61, 0.81, 4.2, 5.6, 6.7], "r²SCAN+rVV10": [-1.42, 0.92, 3.0, 4.7, 5.9], "optB88-vdW": [-1.5, 0.78, 4.5, 5.9, 6.9], "RPBE": [-1.65, 0.81, 4.1, 5.6, 6.7], "bonds_at_the_saddle": "Ru–C 3.40 Å", "log10_prefactor": 12.8}, {"step": "Ru(acac)(CO)2* → Ru(CO)2* + acac*", "rev-vdW-DF2": [-0.17, 0.27, 10.9, 11.5, 11.8], "r²SCAN+rVV10": [0.15, 0.44, 9.2, 10.0, 10.5], "optB88-vdW": [-0.24, 0.24, 11.3, 11.7, 12.1], "RPBE": [-0.36, 0.02, 13.0, 13.1, 13.1], "bonds_at_the_saddle": "Ru–O 3.37 Å", "log10_prefactor": 13.8}, {"step": "acac* → CH3CCHC(CH3)O* + O*", "times": "1/2", "rev-vdW-DF2": [-0.13, 0.65, 6.7, 7.9, 8.7], "r²SCAN+rVV10": [0.04, 0.67, 6.5, 7.7, 8.6], "optB88-vdW": [-0.24, 0.58, 7.5, 8.5, 9.3], "RPBE": [-0.19, 0.64, 6.8, 8.0, 8.8], "bonds_at_the_saddle": "C–O 1.93 Å", "log10_prefactor": 13.7}, {"step": "acac* → CH3C(CH)O* + CH3CO*", "times": "3/2", "rev-vdW-DF2": [0.44, 0.46, 8.3, 9.1, 9.7], "r²SCAN+rVV10": [0.48, 0.48, 8.4, 9.2, 9.8], "optB88-vdW": [0.36, 0.41, 8.8, 9.6, 10.1], "RPBE": [0.0, 0.36, 9.4, 10.0, 10.5], "bonds_at_the_saddle": "C–C 2.15 Å", "log10_prefactor": 13.2}, {"step": "CH3C(CH)O* → CH3C(C)O* + H*", "times": "3/2", "rev-vdW-DF2": [0.32, 1.39, -0.9, 1.4, 3.1], "r²SCAN+rVV10": [0.38, 1.5, -2.0, 0.5, 2.3], "optB88-vdW": [0.37, 1.49, -2.0, 0.6, 2.3], "RPBE": [0.5, 1.71, -4.2, -1.3, 0.7], "bonds_at_the_saddle": "C–H 1.64 Å", "log10_prefactor": 13.7}, {"step": "Ru(CO)2* → Ru(CO)* + CO*", "rev-vdW-DF2": [1.45, 2.0, -8.7, -5.1, -2.5], "r²SCAN+rVV10": [1.65, 2.22, -11.1, -7.0, -4.2], "optB88-vdW": [1.36, 1.98, -8.6, -5.0, -2.4], "RPBE": [1.35, 2.21, -11.0, -7.0, -4.1], "bonds_at_the_saddle": "Ru–C 3.40 Å", "log10_prefactor": 12.5}, {"step": "CH3C(C)O* → CH3CC* + O*", "times": "3/2", "rev-vdW-DF2": [0.34, 1.47, -2.1, 0.6, 2.4], "r²SCAN+rVV10": [0.55, 1.63, -3.9, -0.9, 1.2], "optB88-vdW": [0.21, 1.32, -0.5, 1.9, 3.5], "RPBE": [0.31, 1.5, -2.5, 0.3, 2.2], "bonds_at_the_saddle": "C–O 1.80 Å", "log10_prefactor": 13.5}, {"step": "CH3CO* → CH3C* + O*", "times": "3/2", "rev-vdW-DF2": [0.18, 0.67, 5.6, 6.8, 7.6], "r²SCAN+rVV10": [0.33, 0.79, 4.4, 5.8, 6.7], "optB88-vdW": [0.09, 0.56, 6.8, 7.8, 8.5], "RPBE": [0.4, 0.89, 3.3, 4.9, 6.0], "bonds_at_the_saddle": "C–O 2.32 Å", "log10_prefactor": 12.7}, {"step": "Ru(CO)* → Ru* + CO*", "rev-vdW-DF2": [1.42, 1.91, -8.1, -4.6, -2.2], "r²SCAN+rVV10": [1.49, 1.99, -9.0, -5.4, -2.8], "optB88-vdW": [1.35, 1.91, -8.1, -4.6, -2.2], "RPBE": [1.37, 2.17, -10.9, -7.0, -4.2], "bonds_at_the_saddle": "Ru–C 3.42 Å", "log10_prefactor": 12.2}, {"step": "CH3C* → CH2C* + H*", "times": "3/2", "rev-vdW-DF2": [0.16, 0.7, 6.6, 7.7, 8.5], "r²SCAN+rVV10": [0.22, 0.78, 5.7, 6.9, 7.8], "optB88-vdW": [0.13, 0.68, 6.8, 7.9, 8.6], "RPBE": [0.19, 0.79, 5.6, 6.9, 7.8], "bonds_at_the_saddle": "C–H 1.85 Å", "log10_prefactor": 13.8}, {"step": "CH2C* → CHC* + H*", "times": "3/2", "rev-vdW-DF2": [0.17, 0.81, 5.5, 6.8, 7.7], "r²SCAN+rVV10": [0.38, 1.03, 3.2, 4.9, 6.1], "optB88-vdW": [0.09, 0.74, 6.3, 7.4, 8.2], "RPBE": [0.11, 0.81, 5.5, 6.8, 7.7], "bonds_at_the_saddle": "C–H 1.82 Å", "log10_prefactor": 13.9}, {"step": "1/5 RuAl6(s) → 1/5 RuAl(s) + Al*", "reaction_energy_eV": {"rev-vdW-DF2": 0.96, "r²SCAN+rVV10": 1.25, "optB88-vdW": 0.89, "RPBE": 0.92}}, {"step": "CHC* → C2* + H*", "times": "3/2", "rev-vdW-DF2": [0.29, 0.69, 6.6, 7.7, 8.4], "r²SCAN+rVV10": [0.27, 0.68, 6.6, 7.7, 8.5], "optB88-vdW": [0.2, 0.64, 7.1, 8.1, 8.8], "RPBE": [0.33, 0.81, 5.3, 6.6, 7.5], "bonds_at_the_saddle": "C–H 1.88 Å", "log10_prefactor": 13.7}, {"step": "CH3CCHC(CH3)O* + H* → CH3CHCHC(CH3)O*", "times": "1/2", "rev-vdW-DF2": [-0.92, 0.45, 8.6, 9.5, 10.1], "r²SCAN+rVV10": [-1.19, 0.26, 10.6, 11.1, 11.5], "optB88-vdW": [-0.85, 0.48, 8.2, 9.2, 9.8], "RPBE": [-0.91, 0.32, 10.0, 10.6, 11.0], "bonds_at_the_saddle": "C–H 1.83 Å", "log10_prefactor": 13.4}, {"step": "CH3CHCHC(CH3)O* → CH3CHCHC(CH3)O(g)", "times": "1/2", "rev-vdW-DF2": [2.71, 2.71, -9.4, -4.5, -1.0], "r²SCAN+rVV10": [2.69, 2.69, -9.2, -4.3, -0.9], "optB88-vdW": [2.83, 2.83, -10.6, -5.5, -1.9], "RPBE": [1.6, 1.6, 2.4, 5.3, 7.3], "log10_prefactor": 19.4}, {"step": "CH3CC* + H* → CH3CCH*", "times": "3/2", "rev-vdW-DF2": [-0.41, 0.5, 7.8, 8.7, 9.4], "r²SCAN+rVV10": [-0.44, 0.33, 9.6, 10.2, 10.6], "optB88-vdW": [-0.46, 0.6, 6.8, 7.9, 8.6], "RPBE": [-0.54, 0.61, 6.6, 7.7, 8.5], "bonds_at_the_saddle": "C–H 1.78 Å", "log10_prefactor": 13.1}, {"step": "CH3CCH* → CH3CCH(g)", "times": "3/2", "rev-vdW-DF2": [1.65, 1.65, -0.1, 2.8, 4.9], "r²SCAN+rVV10": [1.53, 1.53, 1.2, 3.9, 5.8], "optB88-vdW": [1.75, 1.75, -1.2, 1.9, 4.1], "RPBE": [1.16, 1.16, 5.1, 7.1, 8.5], "log10_prefactor": 17.3}, {"step": "CO* → CO(g)", "times": "2", "rev-vdW-DF2": [0.86, 0.86, 6.8, 8.2, 9.2], "r²SCAN+rVV10": [0.86, 0.86, 6.7, 8.2, 9.1], "optB88-vdW": [0.88, 0.88, 6.6, 8.0, 9.0], "RPBE": [0.59, 0.59, 9.6, 10.5, 11.1], "log10_prefactor": 15.7}, {"step": "2 H* → H2*", "times": "2", "rev-vdW-DF2": [0.34, 1.19, 0.7, 2.8, 4.3], "r²SCAN+rVV10": [0.15, 1.0, 2.8, 4.5, 5.8], "optB88-vdW": [0.44, 1.35, -1.0, 1.4, 3.2], "RPBE": [0.33, 1.31, -0.6, 1.8, 3.5], "bonds_at_the_saddle": "H–H 1.11 Å", "log10_prefactor": 13.3}, {"step": "H2* → H2(g)", "times": "2", "rev-vdW-DF2": [0.05, 0.05, 11.7, 11.7, 11.6], "r²SCAN+rVV10": [0.04, 0.04, 11.8, 11.7, 11.6], "optB88-vdW": [0.06, 0.06, 11.6, 11.6, 11.5], "RPBE": [-0.01, 0.0, 12.3, 12.1, 12.0], "log10_prefactor": 12.1}, {"step": "Ru* → Ru(s)", "reaction_energy_eV": {"rev-vdW-DF2": -1.54, "r²SCAN+rVV10": -1.83, "optB88-vdW": -1.37, "RPBE": -1.11}}, {"step": "Ru(s) + Al* → RuAl(s)", "reaction_energy_eV": {"rev-vdW-DF2": -2.03, "r²SCAN+rVV10": -2.45, "optB88-vdW": -1.98, "RPBE": -2.0}}]}, {"dose": "Al(CH3)3", "sum": "1/5 RuAl(s) + Al(CH3)3(g) + 3/2 C2* + 3/2 O* → 1/5 RuAl6(s) + 3/2 CH3CCH(g) + 3/2 HCHO(g)", "steps": [{"step": "Al(CH3)3(g) → Al(CH3)3*", "rev-vdW-DF2": [-1.49, 0.0, 5.0, 4.9, 4.9], "r²SCAN+rVV10": [-1.71, 0.0, 5.0, 4.9, 4.9], "optB88-vdW": [-1.47, 0.0, 5.0, 4.9, 4.9], "RPBE": [-0.55, 0.0, 4.2, 3.4, 2.9]}, {"step": "Al(CH3)3* → Al(CH3)2* + CH3*", "rev-vdW-DF2": [0.43, 0.95, 3.7, 5.4, 6.6], "r²SCAN+rVV10": [0.63, 1.13, 1.8, 3.8, 5.3], "optB88-vdW": [0.37, 0.91, 4.1, 5.8, 6.9], "RPBE": [0.24, 0.85, 4.7, 6.3, 7.3], "bonds_at_the_saddle": "Al–C 3.68 Å", "log10_prefactor": 13.7}, {"step": "Al(CH3)2* → Al(CH3)* + CH3*", "rev-vdW-DF2": [0.34, 0.6, 6.4, 7.4, 8.2], "r²SCAN+rVV10": [0.66, 0.93, 2.8, 4.5, 5.7], "optB88-vdW": [0.33, 0.55, 6.9, 7.9, 8.6], "RPBE": [0.27, 0.68, 5.5, 6.7, 7.6], "bonds_at_the_saddle": "Al–C 3.56 Å", "log10_prefactor": 12.7}, {"step": "Al(CH3)* → Al* + CH3*", "rev-vdW-DF2": [-0.21, 0.18, 10.7, 11.0, 11.3], "r²SCAN+rVV10": [-0.04, 0.4, 8.4, 9.1, 9.6], "optB88-vdW": [-0.28, 0.11, 11.5, 11.7, 11.8], "RPBE": [-0.32, 0.21, 10.4, 10.8, 11.1], "bonds_at_the_saddle": "Al–C 2.97 Å", "log10_prefactor": 12.7}, {"step": "C2* + CH3* → CH3CC*", "times": "3/2", "rev-vdW-DF2": [-0.25, 0.85, 2.7, 4.3, 5.4], "r²SCAN+rVV10": [-0.17, 0.92, 1.9, 3.6, 4.8], "optB88-vdW": [-0.14, 0.93, 1.9, 3.6, 4.8], "RPBE": [-0.27, 1.01, 1.0, 2.9, 4.2], "bonds_at_the_saddle": "C–C 2.05 Å", "log10_prefactor": 11.8}, {"step": "CH3* → CH2* + H*", "times": "3/2", "rev-vdW-DF2": [0.78, 1.94, -7.1, -3.8, -1.4], "r²SCAN+rVV10": [1.02, 2.0, -7.7, -4.3, -1.8], "optB88-vdW": [0.7, 2.04, -8.2, -4.7, -2.2], "RPBE": [0.83, 2.09, -8.7, -5.1, -2.5], "bonds_at_the_saddle": "C–H 1.45 Å", "log10_prefactor": 13.3}, {"step": "CH3CC* + H* → CH3CCH*", "times": "3/2", "values": "as above"}, {"step": "CH3CCH* → CH3CCH(g)", "times": "3/2", "values": "as above"}, {"step": "CH2* + O* → HCHO*", "times": "3/2", "rev-vdW-DF2": [0.47, 1.33, -1.0, 1.4, 3.2], "r²SCAN+rVV10": [0.38, 1.32, -0.9, 1.6, 3.3], "optB88-vdW": [0.58, 1.37, -1.5, 1.1, 2.9], "RPBE": [0.44, 1.41, -1.8, 0.8, 2.6], "bonds_at_the_saddle": "C–O 2.31 Å", "log10_prefactor": 13.1}, {"step": "HCHO* → HCHO(g)", "times": "3/2", "rev-vdW-DF2": [1.89, 1.89, -2.6, 0.7, 3.1], "r²SCAN+rVV10": [1.84, 1.84, -2.1, 1.2, 3.5], "optB88-vdW": [2.01, 2.01, -3.8, -0.3, 2.2], "RPBE": [1.42, 1.42, 2.4, 4.9, 6.6], "log10_prefactor": 17.4}, {"step": "1/5 RuAl(s) + Al* → 1/5 RuAl6(s)", "reaction_energy_eV": {"rev-vdW-DF2": -0.96, "r²SCAN+rVV10": -1.25, "optB88-vdW": -0.89, "RPBE": -0.92}}]}, {"dose": "H2", "sum": "2 H2(g) + 2 O* → 2 H2O(g)", "steps": [{"step": "H2(g) → H2*", "times": "2", "rev-vdW-DF2": [-0.05, 0.0, 5.8, 5.7, 5.7], "r²SCAN+rVV10": [-0.04, 0.0, 5.8, 5.7, 5.7], "optB88-vdW": [-0.06, 0.0, 5.8, 5.7, 5.7], "RPBE": [0.01, 0.01, 5.8, 5.7, 5.7]}, {"step": "H2* → 2 H*", "times": "2", "rev-vdW-DF2": [-0.34, 0.86, 1.5, 2.9, 3.9], "r²SCAN+rVV10": [-0.15, 0.84, 1.6, 3.0, 4.0], "optB88-vdW": [-0.44, 0.91, 0.9, 2.4, 3.4], "RPBE": [-0.33, 0.98, 0.2, 1.8, 3.0], "bonds_at_the_saddle": "H–H 1.11 Å", "log10_prefactor": 10.4}, {"step": "H* + O* → OH*", "times": "4", "rev-vdW-DF2": [-0.07, 0.89, 3.7, 5.3, 6.4], "r²SCAN+rVV10": [-0.29, 0.73, 5.3, 6.6, 7.5], "optB88-vdW": [0.07, 1.06, 1.8, 3.7, 5.1], "RPBE": [-0.08, 0.95, 2.9, 4.7, 5.9], "bonds_at_the_saddle": "O–H 1.38 Å", "log10_prefactor": 13.0}, {"step": "2 OH* → H2O* + O*", "times": "2", "note": "Its lowest proposed path had no saddle. Any further barrier is the height of a pose on that path over the lowest one.", "rev-vdW-DF2": [1.03, 1.03, 2.8, 4.8, 6.2], "r²SCAN+rVV10": [1.04, 1.04, 2.7, 4.7, 6.2], "optB88-vdW": [1.05, 1.05, 2.6, 4.7, 6.1], "RPBE": [1.01, 1.02, 2.9, 4.9, 6.2], "log10_prefactor": 13.9}, {"step": "H2O* → H2O(g)", "times": "2", "rev-vdW-DF2": [0.6, 0.6, 9.6, 10.5, 11.1], "r²SCAN+rVV10": [0.69, 0.69, 8.6, 9.7, 10.4], "optB88-vdW": [0.6, 0.6, 9.6, 10.5, 11.1], "RPBE": [0.29, 0.29, 12.9, 13.1, 13.1], "log10_prefactor": 15.8}]}]}, "competing_reactions": {"fastest_steps_of_each_reactant_and_ligand": {"Ru(acac)2(CO)2*": [{"step": "Ru(acac)2(CO)2* → Ru(acac)(CO)2* + acac*", "values": "as above"}, {"step": "Ru(acac)2(CO)2* → Ru(acac)2(CO)* + CO*", "rev-vdW-DF2": [-0.55, 0.93, 3.3, 5.0, 6.2], "r²SCAN+rVV10": [-0.54, 0.96, 3.0, 4.7, 6.0], "optB88-vdW": [-0.55, 0.9, 3.6, 5.2, 6.4], "RPBE": [-0.57, 1.18, 0.6, 2.8, 4.3], "bonds_at_the_saddle": "Ru–C 2.87 Å", "log10_prefactor": 13.1}, {"step": "Ru(acac)2(CO)2* → Ru(CH3C(O)CC(CH3)O)(acac)(CO)2* + H*", "rev-vdW-DF2": [-0.32, 1.28, -0.2, 1.9, 3.4], "r²SCAN+rVV10": [-0.21, 1.38, -1.2, 1.1, 2.7], "optB88-vdW": [-0.29, 1.5, -2.5, 0.0, 1.8], "RPBE": [-0.55, 1.65, -4.1, -1.3, 0.7], "bonds_at_the_saddle": "C–H 1.55 Å", "log10_prefactor": 13.2}, {"step": "Ru(acac)2(CO)2* → Ru(acac)2(CO)2(g)", "rev-vdW-DF2": [4.51, 4.51, -27.6, -19.2, -13.3], "r²SCAN+rVV10": [4.46, 4.46, -27.0, -18.7, -12.9], "optB88-vdW": [4.86, 4.86, -31.3, -22.3, -15.9], "RPBE": [2.2, 2.2, -3.0, 1.1, 4.0], "log10_prefactor": 20.5}], "Al(CH3)3*": [{"step": "Al(CH3)3* → Al(CH3)3(g)", "rev-vdW-DF2": [1.49, 1.49, 3.7, 6.3, 8.1], "r²SCAN+rVV10": [1.71, 1.71, 1.4, 4.4, 6.5], "optB88-vdW": [1.47, 1.47, 3.9, 6.5, 8.2], "RPBE": [0.55, 0.55, 13.0, 13.1, 13.1], "log10_prefactor": 19.4}, {"step": "Al(CH3)3* → Al(CH3)2* + CH3*", "values": "as above"}], "H2*": [{"step": "H2* → H2(g)", "values": "as above"}, {"step": "H2* → 2 H*", "values": "as above"}], "acac*": [{"step": "acac* → CH3C(CH)O* + CH3CO*", "values": "as above"}, {"step": "acac* → CH3CCHC(CH3)O* + O*", "values": "as above"}, {"step": "acac* → CH3C(O)CC(CH3)O* + H*", "rev-vdW-DF2": [-0.01, 0.95, 5.5, 7.1, 8.2], "r²SCAN+rVV10": [0.02, 0.82, 6.9, 8.2, 9.2], "optB88-vdW": [-0.07, 1.06, 4.3, 6.1, 7.4], "RPBE": [-0.3, 0.83, 6.8, 8.2, 9.1], "bonds_at_the_saddle": "C–H 1.41 Å", "log10_prefactor": 15.4}], "CO*": [{"step": "CO* → CO(g)", "values": "as above"}, {"step": "CO* → C* + O*", "rev-vdW-DF2": [-0.47, 0.68, 4.5, 5.7, 6.5], "r²SCAN+rVV10": [-0.29, 0.87, 2.5, 4.0, 5.1], "optB88-vdW": [-0.59, 0.61, 5.3, 6.3, 7.0], "RPBE": [-0.27, 1.0, 1.1, 2.9, 4.1], "bonds_at_the_saddle": "C–O 2.13 Å", "log10_prefactor": 11.7}], "CH3*": [{"step": "CH3* → CH2* + H*", "values": "as above"}, {"step": "CH3* → CH3(g)", "rev-vdW-DF2": [2.35, 2.35, -8.4, -4.3, -1.4], "r²SCAN+rVV10": [2.12, 2.12, -5.9, -2.2, 0.3], "optB88-vdW": [2.38, 2.38, -8.7, -4.5, -1.6], "RPBE": [2.03, 2.03, -5.0, -1.5, 1.0], "log10_prefactor": 16.4}]}, "the_precursor_alone": {"about": "One dose and purge of the precursor on the clean face at 400 °C, in rev-vdW-DF2's simulation.", "gases_given_off_less_taken_up_per_nm2": {"Ru(acac)2(CO)2(g)": -2.7, "CH3CHCHC(CH3)O(g)": 1.8, "CH3CCH(g)": 1.8, "CH3CHO(g)": 1.1, "CH3CCC(CH3)O(g)": 1.1, "CH2CCHCCH(g)": 0.7, "CO(g)": 0.69}, "left_on_each_nm2": {"O*": 6.8, "Ru(CO)2*": 2.0, "Ru(CO)*": 0.65, "C2*": 0.15}, "one_of_its_routes": "Ru(acac)2(CO)2(g) → Ru(CO)2* + CH3CHCHC(CH3)O(g) + CH3CCC(CH3)O(g) + 2 O*", "steps": [{"step": "Ru(acac)2(CO)2(g) → Ru(acac)2(CO)2*", "values": "as above"}, {"step": "Ru(acac)2(CO)2* → Ru(acac)(CO)2* + acac*", "values": "as above"}, {"step": "Ru(acac)(CO)2* → Ru(CO)2* + acac*", "values": "as above"}, {"step": "acac* → CH3C(O)CC(CH3)O* + H*", "values": "as above"}, {"step": "acac* → CH3CCHC(CH3)O* + O*", "values": "as above"}, {"step": "CH3C(O)CC(CH3)O* → CH3CCC(CH3)O* + O*", "rev-vdW-DF2": [0.4, 1.08, 1.5, 3.4, 4.8], "r²SCAN+rVV10": [0.63, 1.21, 0.1, 2.3, 3.8], "optB88-vdW": [0.28, 1.02, 2.2, 4.0, 5.2], "RPBE": [0.49, 1.41, -2.0, 0.5, 2.3], "bonds_at_the_saddle": "C–O 1.98 Å", "log10_prefactor": 13.0}, {"step": "CH3CCHC(CH3)O* + H* → CH3CHCHC(CH3)O*", "values": "as above"}, {"step": "CH3CHCHC(CH3)O* → CH3CHCHC(CH3)O(g)", "values": "as above"}, {"step": "CH3CCC(CH3)O* → CH3CCC(CH3)O(g)", "rev-vdW-DF2": [2.94, 2.94, -11.6, -6.2, -2.5], "r²SCAN+rVV10": [2.92, 2.92, -11.3, -6.0, -2.3], "optB88-vdW": [3.07, 3.07, -12.9, -7.3, -3.4], "RPBE": [1.91, 1.91, -0.6, 2.9, 5.2], "log10_prefactor": 19.6}]}, "by_thermodynamics": {"about": "Each reactant's most favourable overall reaction by itself or with the film, whatever its rate, among the calculated solids and this network's gases, by rev-vdW-DF2's free energy at 300 °C.", "Ru(acac)2(CO)2": {"reaction": "4 RuAl(s) + Ru(acac)2(CO)2(g) → 2 Al2O3(s) + 5 Ru(s) + 17/2 C(s) + 7/2 CH4(g)", "electronic energy, and free energy at 200, 300 and 400 °C with each gas at 1 bar, in eV": {"rev-vdW-DF2": [-18.55, -19.09, -19.15, -19.19], "r²SCAN+rVV10": [-19.54, -20.08, -20.14, -20.18], "optB88-vdW": [-19.44, -19.98, -20.04, -20.08], "RPBE": [-13.99, -14.53, -14.59, -14.63]}, "agreement": "The functionals agree on the sign at 300 °C, where they differ by up to 5.55 eV, or 30% of its mean size."}, "Al(CH3)3": {"reaction": "2 RuAl(s) + Al(CH3)3(g) → Ru2Al3(s) + 3/4 C(s) + 9/4 CH4(g)", "electronic energy, and free energy at 200, 300 and 400 °C with each gas at 1 bar, in eV": {"rev-vdW-DF2": [-2.11, -2.4, -2.47, -2.52], "r²SCAN+rVV10": [-2.29, -2.58, -2.64, -2.7], "optB88-vdW": [-1.95, -2.24, -2.3, -2.36], "RPBE": [-1.98, -2.27, -2.34, -2.4]}, "agreement": "The functionals agree on the sign at 300 °C, where they differ by up to 0.34 eV, or 14% of its mean size."}, "H2": "none"}, "decomposition_in_the_gas": {"method": "Single points in Gaussian bases in our DFT code, on PBE0-D3(BJ) structures, for the single steps that a search with the learned potential OrbMol-v2 found likeliest. Saddles have transition-state theory's rates, and bonds that break without one a ceiling, from rejoining at every collision. The rates are for 10 Pa of the vapour in 100 Pa of N2, and are forward ones alone, so less is lost where the products rejoin. Surfaces, chains and routes of several steps aren't counted, and can be far faster. Against 5 measured rates of silanes' and aluminium alkyls' eliminations at high pressure, the rates were off by a mean factor of 18.1 in ωB97M-V, 19.8 in PBE0-D3(BJ) and 86.0 in r²SCAN-D4. As free-energy barriers, in ωB97M-V, 8 differences between them of over 0.2 eV (0.68 on average) were 29% off, and 100% had the right sign. So ωB97M-V missed our pass mark (tenfold, with differences under 50% off and 85% right in sign). No transition metal's rate was checked, nor the slowing at low pressure. These rates aren't in the simulation.", "Ru(acac)2(CO)2": {"fastest_at_400_°C": "Ru(acac)2(CO)2 → Ru(acac)2(CO) + CO", "log10 of a ceiling on the calculated channels' forward rate per second at 200, 300 and 400 °C": {"ωB97M-V": [0.8, 3.8, 5.8], "PBE0-D3(BJ)": [-1.2, 2.2, 4.5], "r²SCAN-D4": [-3.8, 0.0, 2.6], "ωB97M(2)": [-1.1, 2.2, 4.6], "CCSD(T)": [-0.4, 2.8, 5.1]}}, "Al(CH3)3": {"fastest_at_400_°C": "Al(CH3)3 → Al(CH3)2 + CH3", "log10 of a ceiling on the calculated channels' forward rate per second at 200, 300 and 400 °C": {"ωB97M-V": [-21.6, -14.8, -9.9], "PBE0-D3(BJ)": [-18.9, -12.6, -8.1], "r²SCAN-D4": [-17.6, -11.4, -7.1], "ωB97M(2)": [-21.1, -14.3, -9.6], "CCSD(T)": [-20.3, -13.7, -9.0]}}, "H2": {"fastest_at_400_°C": "H2 → 2 H", "log10 of a ceiling on the calculated channels' forward rate per second at 200, 300 and 400 °C": {"ωB97M-V": [-39.8, -31.6, -25.8], "PBE0-D3(BJ)": [-38.0, -30.1, -24.5], "r²SCAN-D4": [-39.4, -31.3, -25.6], "ωB97M(2)": [-39.8, -31.6, -25.8], "CCSD(T)": [-40.2, -31.9, -26.1]}}}}, "simulated_growth": {"about": "Simulated every 25 °C. Growth is the metal's atoms a nm² in the last cycle, and counts from 0.15. It's unlimited, as in chemical vapour deposition, if it's over 30 or if a dose of the precursor by itself still deposits over a quarter as much after 200 to 1,900 s of it, on the shared steps, which lack any traps or routes that this cycle's add. That deposit may then still be changing, by tenfold or more. What one reactant deposits otherwise is named at about that share, and etching is a net loss of the metal. Such rates assume an endless supply of gas. Self-limited growth needn't be saturated, since the cycle may clear the residues that stop a reactant by itself. A window is where growth is self-limited, the metal's share of the deposit is within 9 at.% of the film's, the precursor doesn't go on depositing with its residues, and no foreign solid is named. One is named only if it's favoured at the end of every dose (in unlimited growth, of the precursor's), among the elements and the incomplete set of compounds, nearly all binary, that were calculated. The face also has to hold over one atom a nm² of each of its foreign elements, even if only in whole ligands, so a solid may be favoured within a window too. Of several, the one that gains most for each of its atoms is named, though another may be more stable. All four functionals put every checked deposition from a halide, a carbonyl or RuO4 too far uphill, by about half of its enthalpy's mean size, so a lack of growth, or etching, may be false even where they agree.", "doubt": "As the precursor lands, a ligand already lets go of much of its hold on the metal, so its binding includes that, and its first barriers aren't those of the whole molecule. Whether a search finds such a form is partly chance, and can make similar precursors' binding differ by over 2 eV. The precursor's carbon has no sink in the model's main runs, so any that stays shuts the face, and limits the growth by assumption. A lack of deposition by the precursor alone, or a window's upper end, is therefore no sign that it's stable. In the other limit, if its carbon can also become graphite with no barrier, which may be too easy, the precursor alone still stops up to 650 °C in rev-vdW-DF2. Other residues, or fragments that don't reach bare C, can still shut the face, so that is no sign of stability either. Near or below the simulated amounts of O*, DFT's layers rebuild the face or react, so their saturation is unsure, and a real face may go on reacting.", "rev-vdW-DF2": {"outcomes": {"50 to 175 °C": "no growth of RuAl, with solid C favoured", "200 to 325 °C": "no growth of RuAl, with solid Al2O3 favoured", "350 °C": "no growth of RuAl, with solid Al2O3 favoured; the co-reactant by itself, from the clean face, goes on depositing its own metal", "375 to 400 °C": "the cycles deposit an excess of the co-reactant's metal, with solid Al2O3 favoured; the co-reactant by itself, from the clean face, goes on depositing its own metal", "425 to 450 °C": "growth, off the film's composition, with solid Al2O3 favoured; the co-reactant by itself, from the clean face, goes on depositing its own metal", "475 to 525 °C": "the cycles deposit an excess of the co-reactant's metal, off the film's composition; the co-reactant by itself, from the clean face, goes on depositing its own metal", "550 to 600 °C": "the cycles deposit an excess of the co-reactant's metal, off the film's composition, with solid Al2O3 favoured; the co-reactant by itself, from the clean face, goes on depositing its own metal", "625 to 650 °C": "the cycles deposit an excess of the co-reactant's metal, off the film's composition, with solid Al2O3 favoured; a dose converts or removes nearly all of the main solid within reach, so the amounts may depend on that assumed depth; the co-reactant by itself, from the clean face, goes on depositing its own metal"}, "°C": [100, 150, 200, 250, 300, 350, 400], "Ru in a cycle": [0, 0, 0, 0, 0, 0.014, 0.082], "Al in a cycle": [0, 0, 0, 0.008, 0.038, 0.36, 3.6], "Ru from the precursor alone, with no sink for its carbon": [0, 0, 0, 0, 0, 0, 0.027], "Ru from the precursor alone, if its residues can form solids, and its carbon graphite, with no barrier": [0, 0, 0, 0, 0, 0, 0.027], "atoms from Al(CH3)3 alone, in one dose after a long exposure of the clean face": [0, 0, 0.0089, 0, 0.02, 0.23, 2.5], "still_changing_in_the_last_cycle": "275 and 400 °C", "C left in broken ligands by its first dose": [9.7, 8.9, 4.8, 2.3, 2.1, 1.0, 0.35], "at_350_°C_where_the_cycles_give_no_growth": {"left_on_each_nm2": {"O*": 8.6, "Al*": 8.3, "Ru(CO)2*": 1.7, "Ru(CO)*": 0.83}, "most_limiting_step": "The face is still slowly filling with O, of which the doses remove less than they bring."}}, "r²SCAN+rVV10": {"outcomes": {"50 to 200 °C": "no growth of RuAl, with solid C favoured", "225 to 250 °C": "no growth of RuAl, with solid Al2O3 favoured", "275 to 325 °C": "no growth of RuAl, with solid Al2O3 favoured; the co-reactant by itself, from the clean face, goes on depositing its own metal", "350 to 425 °C": "the cycles deposit an excess of the co-reactant's metal, with solid Al2O3 favoured; the co-reactant by itself, from the clean face, goes on depositing its own metal", "450 to 525 °C": "the cycles deposit an excess of the co-reactant's metal, off the film's composition, with solid Al2O3 favoured; the co-reactant by itself, from the clean face, goes on depositing its own metal", "550 to 575 °C": "the cycles deposit an excess of the co-reactant's metal, off the film's composition; the co-reactant by itself, from the clean face, goes on depositing its own metal", "600 to 650 °C": "the cycles deposit an excess of the co-reactant's metal, off the film's composition; a dose converts or removes nearly all of the main solid within reach, so the amounts may depend on that assumed depth; the co-reactant by itself, from the clean face, goes on depositing its own metal"}, "°C": [100, 150, 200, 250, 300, 350, 400], "Ru in a cycle": [0, 0, 0, 0, 0, 0, 0.023], "Al in a cycle": [0, 0, 0, 0.01, 0.17, 3.3, 50], "Ru from the precursor alone, with no sink for its carbon": [0, 0, 0, 0, 0, 0, 0.014], "Ru from the precursor alone, if its residues can form solids, and its carbon graphite, with no barrier": [0, 0, 0, 0, 0, 0, 0.014], "atoms from Al(CH3)3 alone, in one dose after a long exposure of the clean face": [0, 0, 0.0057, 0.041, 0.78, 8.6, 67], "still_changing_in_the_last_cycle": "300 and 375 to 400 °C", "C left in broken ligands by its first dose": [9.0, 7.3, 6.1, 5.8, 1.3, 0.51, 0.15], "at_325_°C_where_the_cycles_give_no_growth": {"left_on_each_nm2": {"O*": 6.7, "Al*": 6.1, "Ru(CO)*": 1.6, "Ru(CO)2*": 1.5}, "most_limiting_step": "The face is still slowly filling with O, of which the doses remove less than they bring."}}, "optB88-vdW": {"outcomes": {"50 to 125 °C": "no growth of RuAl, with solid C favoured", "150 to 325 °C": "no growth of RuAl, with solid Al2O3 favoured", "350 to 375 °C": "no growth of RuAl, with solid Al2O3 favoured; the co-reactant by itself, from the clean face, goes on depositing its own metal", "400 to 475 °C": "the cycles deposit an excess of the co-reactant's metal, with solid Al2O3 favoured; the co-reactant by itself, from the clean face, goes on depositing its own metal", "500 °C": "the cycles deposit an excess of the co-reactant's metal, off the film's composition; the co-reactant by itself, from the clean face, goes on depositing its own metal", "525 °C": "the cycles deposit an excess of the co-reactant's metal, off the film's composition; a dose converts or removes nearly all of the main solid within reach, so the amounts may depend on that assumed depth; the co-reactant by itself, from the clean face, goes on depositing its own metal", "550 °C": "the cycles deposit an excess of the co-reactant's metal, with solid Al2O3 favoured; the co-reactant by itself, from the clean face, goes on depositing its own metal", "575 to 650 °C": "the cycles deposit an excess of the co-reactant's metal, off the film's composition, with solid Al2O3 favoured; the co-reactant by itself, from the clean face, goes on depositing its own metal"}, "°C": [100, 150, 200, 250, 300, 350, 400], "Ru in a cycle": [0, 0, 0, 0, 0, 0.015, 0.013], "Al in a cycle": [0, 0, 0, 0.0077, 0.036, 0.27, 2.8], "Ru from the precursor alone, with no sink for its carbon": [0, 0, 0, 0, 0, 0, 0.027], "Ru from the precursor alone, if its residues can form solids, and its carbon graphite, with no barrier": [0, 0, 0, 0, 0, 0, 0.027], "atoms from Al(CH3)3 alone, in one dose after a long exposure of the clean face": [0, 0, 0.0087, 0, 0.0081, 0.25, 2.6], "still_changing_in_the_last_cycle": "325 and 375 to 400 °C", "C left in broken ligands by its first dose": [9.6, 9.4, 7.5, 2.1, 0.04, 0.012, 0], "at_375_°C_where_the_cycles_give_no_growth": {"left_on_each_nm2": {"O*": 16, "Al*": 9.2, "Ru(CO)2*": 0.6, "Ru(CO)*": 0.5}, "most_limiting_step": "The face is still slowly filling with O, of which the doses remove less than they bring."}}, "RPBE": {"outcomes": {"50 to 150 °C": "no growth of RuAl, with solid C favoured", "175 to 375 °C": "no growth of RuAl, with solid Al2O3 favoured", "400 to 475 °C": "no growth of RuAl, with solid Al2O3 favoured; the co-reactant by itself, from the clean face, goes on depositing its own metal", "500 °C": "growth, off the film's composition, with solid Al2O3 favoured; the co-reactant by itself, from the clean face, goes on depositing its own metal", "525 to 600 °C": "growth, with solid Al2O3 favoured; the co-reactant by itself, from the clean face, goes on depositing its own metal", "625 to 650 °C": "growth, off the film's composition, with solid Al2O3 favoured; the co-reactant by itself, from the clean face, goes on depositing its own metal"}, "°C": [100, 150, 200, 250, 300, 350, 400], "Ru in a cycle": [0, 0, 0, 0, 0, 0, 0], "Al in a cycle": [0, 0, 0, 0.02, 0.057, 0.092, 0.12], "Ru from the precursor alone, with no sink for its carbon": [0, 0, 0, 0, 0, 0, 0], "Ru from the precursor alone, if its residues can form solids, and its carbon graphite, with no barrier": [0, 0, 0, 0, 0, 0, 0], "atoms from Al(CH3)3 alone, in one dose after a long exposure of the clean face": [0, 0, 0, 0.021, 0.059, 0.11, 0.18], "still_changing_in_the_last_cycle": "325 to 425 °C", "C left in broken ligands by its first dose": [9.3, 9.2, 9.2, 8.7, 4.7, 0.44, 0.0089], "at_400_°C_where_the_cycles_give_no_growth": {"left_on_each_nm2": {"Al*": 4.1, "Ru(CO)2*": 2.7, "O*": 1.9, "Ru(CO)*": 0.6}, "most_limiting_step": "Ru(CO)* → Ru* + CO*, in the dose and purge of H2. Its barrier on the bare face is 2.17 eV. Made ten times faster both ways, it raises the growth a few cycles later from 0.0016 to 0.014, the most of 2 tried that pile up no residue. Over the last 20 of 200 more cycles the mean growth is 0.0086 with that haste, and 0.0036 without. It makes a bare adatom, which real growth may not need."}}, "rev-vdW-DF2, if every adsorbate crowds every other": {"50 to 100 °C": "no growth of RuAl, with solid C favoured", "125 to 325 °C": "no growth of RuAl, with solid Al2O3 favoured", "350 to 525 °C": "no growth of RuAl, with solid Al2O3 favoured; the co-reactant by itself, from the clean face, goes on depositing its own metal", "550 to 650 °C": "growth, off the film's composition, with solid Al2O3 favoured; the co-reactant by itself, from the clean face, goes on depositing its own metal"}}, "one_simulated_cycle": {"about": "Cycle 100 of rev-vdW-DF2's simulation at 400 °C, on each nm². Only the largest amounts are given.", "doses": [{"dose": "Ru(acac)2(CO)2", "gases_given_off_less_taken_up": {"Ru(acac)2(CO)2(g)": -0.08, "CH3CCH(g)": 0.066, "CH3CCC(CH3)O(g)": 0.054, "CO(g)": 0.047, "CH3CHO(g)": 0.036, "C2H2(g)": 0.028, "H2(g)": 0.023}, "left_after_its_purge": {"O*": 17, "Al*": 8.5, "Ru(CO)2*": 0.61, "Ru(CO)*": 0.37}, "change_in_solids": {"Al(s)": -0.096}}, {"dose": "Al(CH3)3", "gases_given_off_less_taken_up": {"CH3(g)": 11, "Al(CH3)3(g)": -3.6, "CO(g)": 0.06, "Al(acac)(CH3)2(g)": 0.035, "AlH(CH3)2(g)": 0.01}, "left_after_its_purge": {"O*": 17, "Al*": 8.5, "Ru(CO)2*": 0.58, "Ru(CO)*": 0.36}, "change_in_solids": {"Al(s)": 3.5}}, {"dose": "H2", "gases_given_off_less_taken_up": {"H2(g)": -0.14, "H2O(g)": 0.14, "CO(g)": 0.057}, "left_after_its_purge": {"O*": 17, "Al*": 8.5, "Ru(CO)2*": 0.56, "Ru(CO)*": 0.35}, "change_in_solids": {"Al(s)": -0.16}}], "atoms_still_piling_up_in_each_cycle": {"O": 0.011}}, "simulated_window_up_to_400_°C": {"rev-vdW-DF2": "none", "r²SCAN+rVV10": "none", "optB88-vdW": "none", "RPBE": "none", "agreement": "No functional has one.", "rev-vdW-DF2, if every adsorbate crowds every other": "none"}}